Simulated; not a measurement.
{"formula": "CrO3", "space_group": "Ama2", "property": "point defect", "of": {"defect": "W on Cr's site"}, "method": {"name": "r²SCAN+rVV10 supercell at one k-point, searched from several starting structures in PBEsol, corrected for its size, and set against HSE06's band edges", "program": "VASP 6.6.1, with our DFT code for the band edges and the permittivity, and pydefect 0.10.1 for the correction"}, "notes": ["Charges from +4 to −2 were calculated, in a supercell of 64 atoms whose images lie 10.0 Å apart. There, at one mean-value k-point, away from Γ, VASP relaxed 27 defect structures with PBEsol, and then, with r²SCAN+rVV10, the best at each charge that the defect held. A relaxation stops, often at its first step in the second functional, once it is predicted to gain under 4 meV more in the first or 8 meV in the second, and that gain is counted. One that runs out of steps may have up to 50 meV left. The size correction (after Kumagai and Oba) uses a static permittivity of 3.9 to 11.0 by axis.", "An electron that might trap itself beside it wasn't sought. This W has no valence electron left to give once the defect's charge is 0, so at +2 the further holes are on the host's atoms. Only the nearest neighbours are listed, so longer bonds may be left out.", "The remaining notes are on the crystal's structure and ground state.", "The gap in r²SCAN+rVV10 is typically 20 to 30% too narrow, by our tests."], "caution": "Some of these results are doubtful; see the notes after them.", "values": {"stable_charges": null, "transition_levels": null}, "structure": {"cell": {"a": 5.684, "b": 8.253, "c": 4.683}, "sites": [["Cr", "4b", 0.25, 0.1033, 0], ["O", "4a", 0, 0, 0.1158], ["O", "4b", 0.25, 0.1192, 0.6679], ["O", "4b", 0.25, 0.2778, 0.1313]], "relaxed_in": "r²SCAN+rVV10", "starting_structure": "a calculated one from the Materials Project"}, "ground_state": {"method": "r²SCAN+rVV10", "program": "our DFT code", "energy_above_hull_meV_per_atom": 43, "magnetic_order": "none"}, "notes_on_the_results": {"notes": ["The band edges are HSE06's, by our DFT code, 3.4 eV apart. Aligned by the mean electrostatic potential, HSE06's valence-band top lies 0.73 eV below r²SCAN+rVV10's, and its conduction-band bottom 0.46 eV above r²SCAN+rVV10's, whose gap is 2.22 eV with the supercell's settings. Unless it is said below, a deep level stays put while those edges move, so its depth changes by that edge's shift.", "The defect's levels aren't settled, since at a charge of +4 the whole cell rearranged. Started from the same rearrangement, the perfect supercell gains nothing that matters in PBEsol, so the rearrangement is the defect's own, and reaches too far for this cell.", "The study goes on without counting those runs of the defect, so none of the numbers below is settled. As the Fermi level rises through the gap, the defect's charge goes from +3 to +2, then +1, then 0. (+3/+2) lies 0.67 eV above the valence-band top and 2.74 eV below the conduction-band bottom. (+2/+1) lies 0.79 eV above the valence-band top and 2.63 eV below the conduction-band bottom. (+1/0) lies 0.81 eV above the valence-band top and 2.60 eV below the conduction-band bottom.", "At a charge of 0, it has 4 O at 1.72 to 1.89 Å, where Cr had 4 O at 1.56 to 1.74 Å. At a charge of +1, with one unpaired electron and 43% of the atoms' spin on one O, it has 4 O at 1.70 to 1.83 Å, where Cr had 4 O at 1.56 to 1.74 Å, and lies 0.4 Å off the site. At a charge of +2, it has 6 O at 1.80 to 2.17 Å, where Cr had 4 O at 1.56 to 1.74 Å, and lies 1.3 Å off the site, and one O atom has moved 1.2 Å towards the defect's site, and two O have formed a bond of 1.44 Å. At a charge of +3, with one unpaired electron and 91% of the atoms' spin on two O, it has 6 O at 1.78 to 2.11 Å, where Cr had 4 O at 1.56 to 1.74 Å, and lies 1.4 Å off the site, and one O atom has moved 1.3 Å towards the defect's site, and two O have formed a bond of 1.33 Å.", "Formation energy, not settled: 1.36 eV with the Fermi level in mid-gap (−0.90 eV at the valence-band top and 1.36 eV at the conduction-band bottom), with chemical potentials, counted from the elements at 0 K, of −9.33 eV for W and −6.74 eV for Cr, in equilibrium with solid Cr₅O₁₂ from the Materials Project and solid WO₃ from the Materials Project. By these energies the crystal can't form from O₂ at 1000 K and 1 bar (−1.10 eV for O), so, of the growths that its competing phases allow, the one that needs the least of that gas is taken, whether or not it is the best. Where the energy is below zero, the defect would form until it had moved the Fermi level. These energies put the crystal 28 meV per atom above its competing phases of other formulas, which is within the functional's error, so it is taken as level with them, which narrows the chemical potentials' range or fixes them.", "At a charge of +1 the defect can capture an electron from the conduction-band bottom, which frees 2.60 eV. Its luminescence isn't settled, since its levels aren't, so these numbers are only for information. The atoms then move, by 6.0 amu^½ Å in mass-weighted distance, and give 0.84 eV to phonons, so the emission peaks at 1.77 eV. Of that relaxation, 0.14 eV is the correction for the cell's size, mostly for the ions' polarisation beyond it. The motion and its forces are only those within the cell. By the forces that set off that motion, the phonons' mean energy is 74 meV, and so the Huang–Rhys factor is 11. That makes the band 0.58 eV wide at half its height in the cold, and 0.62 eV at 300 K. The two states' parabolas cross 0.93 eV up, which is the classical barrier to capture without light. Any error in HSE06's gap passes into these energies.", "At a charge of +4 at least one starting structure didn't settle, or rearranged the whole cell, and is left out. Where W has a partly filled d or f shell, its levels are less sure, since r²SCAN misplaces such a shell.", "These further numbers aren't settled. Another state at a charge of +4 isn't counted, since the whole cell rearranged. If it is counted, then by r²SCAN+rVV10's own states, at +4, +3, +2, +1 and 0, the uncounted state at a charge of +4 misses being stable by 0.28 eV."], "on_the_method": {"known_error": "This sort of defect wasn't checked systematically, but donors' levels deeper than 0.1 eV were 0.4 eV from measured ones on average, and anion vacancies' 0.6 eV; formation energies were 0.5 eV off for Schottky and Frenkel pairs, nearly all in halides, and a like calculation of neutral oxygen vacancies was 0.8 eV off."}}, "run_times": {"this_property": ["Our DFT code, r²SCAN single point, 2 runs (8 atoms): 6 s (90 k-points) and 12 s (384 k-points) on 4 vCPUs (AMD EPYC).", "Our DFT code, r²SCAN single point with band energies, 3 runs (8 atoms, 90 k-points): from 8 s (bands at 34 k-points) to 14 s (bands at 103 k-points) on 4 vCPUs (AMD EPYC), summing to 33 s.", "Our DFT code, HSE06 single point with band energies (8 atoms, 90 k-points, bands at 2 k-points): 33 s on 16 vCPUs (AMD EPYC).", "Our DFT code, r²SCAN single point with band energies (8 atoms, 180 k-points, bands at 4 k-points): 7 s on 4 vCPUs (AMD EPYC).", "Our DFT code, r²SCAN DFPT Γ-point phonons, permittivity and Born charges with their ground state (8 atoms, 144 k-points, further k-points of its own for the field's response): 13 s on 16 vCPUs (AMD EPYC).", "pydefect, finite-size charge corrections, 39 runs: 2 to 5 s each on 4 vCPUs (AMD EPYC), summing to 1.7 min.", "Its runs, timed or not, include those on the perfect crystal, and any on an element, but not those behind its hull of competing phases."]}}